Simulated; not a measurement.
{"subject": "A step of wet etching: the Si–C bond of SiF₃–CH₃, attacked in water by peracetic acid, as an oxidant, with 3 further water molecules", "context": "The cluster is a free molecule that stands for one site of a low-k organosilicate, with no lattice to hold it. The etchant is met in mixtures of HF, H₂O₂ and acetic acid. Clusters and etchants are crossed systematically, so this needn't be a workable etch, and one step's rate isn't a film's etch rate.", "cluster_smiles": "F[Si:1](F)(F)[CH3:2]", "etchant_smiles": "[OH:3][O:4]C(C)=O", "numbered_atoms": "1 is the centre, 2 leaves it, and 3 or an atom like it attacks, and parts from 4. Protons on N, O, S and halogens are free to move, so the names are of the starting forms.", "total_charge": 0, "method": {"search": "A learned potential (OrbMol-v2), with a correction for the solvent that we fitted to DFT, searched at random for the complexes, intermediates and saddles, with protons passing directly or by way of the other molecules. It kept only paths on which the named etchant breaks the named bond, though a water may bind the centre too, and which leave the cluster's other bonds whole. So an attack by another of the molecules, on another bond or on a capping group may be faster. Most of that search ran on a quicker network that we taught to copy the potential, which then refined the lowest. All structures are closed shells, so no path by way of radicals, or of the solid's own electrons and holes, was searched.", "structures_and_vibrations": "B3LYP-D4 in PySCF, in a C-PCM continuum of water with SMD's radii (but at least 2 Å for metals), then converged the lowest candidates, followed each saddle downhill to both its ends by relaxations in short steps, and gave the vibrations, by differences of its forces. Its basis is def2-SVP on H to F, and def2-TZVP on heavier atoms without the main groups' f functions, with diffuse functions on N, chalcogens and halogens. Every structure, vibration and energy here is from DFT or beyond. ", "energies": "Final energies are single points by PySCF, in the def2-TZVPD basis with density fitting, in SMD's continuum of water at 25 °C, with SMD18's radii for Br and I and at least 2 Å for each metal. Elements past Kr have def2's scalar-relativistic core potentials, and there is no other relativity, no spin–orbit coupling and no counterpoise correction. The second continuum is C-PCM, with 1.2 times the van der Waals radii (1.32 Å for H, and at least 2.4 Å for metals) and no surface tensions. The values in a vacuum are on the same structures. There most ions with two or more negative charges don't bind their last electrons, which only the basis holds in. CCSD(T) is a composite estimate of its basis limit in a vacuum, with ωB97M-V's solvation energy added: Hartree–Fock in quadruple zeta, MP2's correlation extrapolated from triple and quadruple zeta (both by PySCF), and Psi4's DLPNO-CCSD(T) less its local MP2 in triple zeta, with its normal cut-offs, but for a tight one on pairs and looser ones on triples. The bases are jun-cc-pV(n+d)Z for H, B to F and Al to Cl, cc-pwCVnZ for the d block, and aug-cc-pwCVnZ less its highest diffuse shell for the heavier p block, with core potentials from Cu on. The d block's outer cores and the heavier p block's d shells are correlated, and other cores are frozen. On 14 small reactions of ours, the local approximation was 0.014 eV (0.6% of their mean size) from canonical CCSD(T) on average, and at most 0.04 eV (3%), and bound every complex a little too weakly.", "charges_and_bond_orders": "Charges, Wiberg's bond orders (both in intrinsic atomic orbitals) and frontier levels are ωB97M-V's in SMD. Atoms are numbered by their lines in that point's own structure, and angles are in degrees.", "free_energies": "A free energy adds to each method's energy the zero-point and thermal terms of a rigid rotor and harmonic oscillator, with Grimme's free-rotor entropy for soft modes, at 1 mol/L. Each state is the lowest arrangement that was found for it, with no symmetry number or entropy of conformers, so values are for one bond. Changes of conformer and of hydrogen bonds, the moves of protons away from an intermediate's centre or within the reactants' and products' complexes, and a metal's uptake of water are all taken to be fast.", "barriers_and_rates": "The barrier is the largest rise in free energy along the path, from the separate reactants, their complex, or any intermediate that is reached before that rise's top. B3LYP-D4, with estimated thermal terms, judges which minima off the path are so reached. But where such a minimum seemed deep enough to raise the barrier, and its way in lay within about 30 kJ/mol of that top, ωB97M-V at 25 °C settles it for all methods. Every method's barrier is along the path that is lowest by ωB97M-V, which needn't be its own lowest. Rates are Eyring's, with no tunnelling or recrossing. The continuum is that of pure water at 25 °C at every temperature, which is a rough stand-in for a hot or concentrated bath, and its own entropy is counted in the energy. Bringing molecules together costs a gas's entropy here, so a barrier from the separate reactants probably grows too fast with temperature, by roughly 15 kJ/mol in 100 K, and these rates give no reliable activation energy."}, "known_errors": "These calculations missed their check against measurements, in every method. On 31 measured rates of molecules in water, ωB97M-V's barriers are 13 kJ/mol (17%) off on average, which is over a hundredfold in rate. It orders 49 of 53 clearly different pairs of molecules' rates rightly, but its differences are about as far off as the measured ones are large. Against 19 etch rates of Si, Ge and their compounds, each taken as one site's barrier, it's 27 kJ/mol (30%) off, and orders only 16 of 21 clear pairs rightly, so it doesn't predict selectivities. Its 22 activation energies are 30 kJ/mol (51%) too low on average. No molecule tested an oxidation, fluoride's attack on Si, or any bond of Si or Ge but Si–O, and nothing tested HfO₂, ZrO₂, a low-k film or any III–V compound but AlN. In our oxidations by peroxides, ωB97M-V is on average 14 kJ/mol (about 12% of the barrier) above CCSD(T) at 100 highest saddles whose O–O is over 1.7 Å, by up to 49, but on average level with it at 292 shorter ones. So a barrier with a long O–O is probably too high, and its choice between two mechanisms with unlike O–O lengths is unreliable. The products' complex is the lowest oxidised form that was found, which may lie further steps beyond the last saddle. In our own tests, three new searches in place of the one, with an earlier and less thorough way of following them up, moved 102 barriers by 4 kJ/mol (6%) on average, 13 of them by over 10, and by at most 26. Converging and vibrating the structures again in a triple-zeta basis on every atom moved 21 smaller cases' barriers by 1.2 kJ/mol (1.4%) on average, and by at most 4. The forces leave out the grid's response. Adding it, on a finer grid, moved 34 structures' free energies by 0.3 kJ/mol on average (0.4% of a typical barrier), and by at most 3.", "separate_reactants": {"about": "The zero of every level is the cluster alone at 1 mol/L, and the etchant together with its waters at 1 mol/L, each in the continuum.", "cluster": {"centre": "Si2", "centre's_charge": 2.04, "centre's_neighbours": [{"atoms": "Si2–C1", "group": "CH₃, which leaves", "length_ang": 1.815, "bond_order": 0.85, "charge": -0.97}, {"atoms": "Si2–F3", "group": "F", "length_ang": 1.599, "bond_order": 0.65, "charge": -0.57, "hydrogen_bonds_accepted": 0, "angle_from_the_leaving_atom": 113}, {"atoms": "Si2–F4", "group": "F", "length_ang": 1.599, "bond_order": 0.65, "charge": -0.57, "hydrogen_bonds_accepted": 0, "angle_from_the_leaving_atom": 113}, {"atoms": "Si2–F5", "group": "F", "length_ang": 1.599, "bond_order": 0.65, "charge": -0.57, "hydrogen_bonds_accepted": 0, "angle_from_the_leaving_atom": 113}], "highest_filled_eV": -12.514, "lowest_empty_eV": 0.85}, "etchant_with_its_waters": {"molecules": "C₂H₄O₃ + 3 H₂O", "highest_filled_eV": -11.032}}, "mechanism": "oxidation in several steps", "lowest_path_found": [{"point": "the reactants' complex", "molecules": "SiCH₃F₃ + C₂H₄O₃ + 3 H₂O", "free_energy_at_25_C_kJ_per_mol": {"ωB97M-V": 25.0, "PBE0-D3(BJ)": 27.7, "r²SCAN-D4": 23.8, "LC-ωPBE-D3(BJ)": 27.5, "ωB97M-V in C-PCM": 31.1}, "energy_without_thermal_terms_by_ωB97M-V_kJ_per_mol": -23.4, "centre": "Si2", "centre's_charge": 2.02, "centre's_neighbours": [{"atoms": "Si2–C5", "group": "CH₃, which leaves", "length_ang": 1.815, "bond_order": 0.85, "charge": -0.96}, {"atoms": "Si2–F1", "group": "F", "length_ang": 1.599, "bond_order": 0.66, "charge": -0.57, "hydrogen_bonds_accepted": 0, "angle_from_the_leaving_atom": 115}, {"atoms": "Si2–F3", "group": "F", "length_ang": 1.604, "bond_order": 0.65, "charge": -0.58, "hydrogen_bonds_accepted": 0, "angle_from_the_leaving_atom": 111}, {"atoms": "Si2–F4", "group": "F", "length_ang": 1.597, "bond_order": 0.65, "charge": -0.57, "hydrogen_bonds_accepted": 0, "angle_from_the_leaving_atom": 115}]}, {"point": "saddle 1", "what": "Between the two ends of its descents, Si2–O6 forms, Si2–O10 forms and H25 moves from O6 to O13.", "unstable_mode_per_cm": "62i", "that_mode_mostly_changes": ["Si2–O6", "Si2–O10"], "free_energy_at_25_C_kJ_per_mol": {"ωB97M-V": 76.1, "PBE0-D3(BJ)": 82.6, "r²SCAN-D4": 75.0, "LC-ωPBE-D3(BJ)": 80.6, "ωB97M-V in C-PCM": 81.0}, "energy_without_thermal_terms_by_ωB97M-V_kJ_per_mol": 23.9, "centre": "Si2", "centre's_charge": 1.92, "centre's_neighbours": [{"atoms": "Si2–C5", "group": "CH₃, which leaves", "length_ang": 1.843, "bond_order": 0.8, "charge": -0.95}, {"atoms": "Si2–F1", "group": "F", "length_ang": 1.642, "bond_order": 0.59, "charge": -0.6, "hydrogen_bonds_accepted": 0, "angle_from_the_leaving_atom": 108}, {"atoms": "Si2–F3", "group": "F", "length_ang": 1.658, "bond_order": 0.57, "charge": -0.62, "hydrogen_bonds_accepted": 0, "angle_from_the_leaving_atom": 105}, {"atoms": "Si2–F4", "group": "F", "length_ang": 1.641, "bond_order": 0.59, "charge": -0.6, "hydrogen_bonds_accepted": 0, "angle_from_the_leaving_atom": 108}, {"atoms": "Si2–O6", "group": "OH(O)", "length_ang": 2.77, "bond_order": 0.07, "charge": -0.36, "hydrogen_bonds_accepted": 1, "angle_from_the_leaving_atom": 158}, {"atoms": "Si2–O10", "group": "O(C)", "length_ang": 2.033, "bond_order": 0.32, "charge": -0.52, "hydrogen_bonds_accepted": 0, "angle_from_the_leaving_atom": 95}], "other_changing_bonds": [{"atoms": "O6–H25", "length_ang": 1.039, "bond_order": 0.63}, {"atoms": "O13–H25", "length_ang": 1.505, "bond_order": 0.2}]}, {"point": "intermediate 1", "what": "an adduct", "molecules": "SiC₃H₆O₃F₃⁻ + H₃O⁺ + 2 H₂O", "free_energy_at_25_C_kJ_per_mol": {"ωB97M-V": 52.1, "PBE0-D3(BJ)": 56.1, "r²SCAN-D4": 44.9, "LC-ωPBE-D3(BJ)": 52.3, "ωB97M-V in C-PCM": 67.1}, "energy_without_thermal_terms_by_ωB97M-V_kJ_per_mol": -11.6, "centre": "Si2", "centre's_charge": 1.84, "centre's_neighbours": [{"atoms": "Si2–C5", "group": "CH₃, which leaves", "length_ang": 1.884, "bond_order": 0.74, "charge": -0.92}, {"atoms": "Si2–F1", "group": "F", "length_ang": 1.7, "bond_order": 0.51, "charge": -0.65, "hydrogen_bonds_accepted": 0, "angle_from_the_leaving_atom": 96}, {"atoms": "Si2–F3", "group": "F", "length_ang": 1.675, "bond_order": 0.54, "charge": -0.64, "hydrogen_bonds_accepted": 0, "angle_from_the_leaving_atom": 103}, {"atoms": "Si2–F4", "group": "F", "length_ang": 1.739, "bond_order": 0.47, "charge": -0.62, "hydrogen_bonds_accepted": 1, "angle_from_the_leaving_atom": 97}, {"atoms": "Si2–O6", "group": "O(O)", "length_ang": 1.887, "bond_order": 0.44, "charge": -0.47, "hydrogen_bonds_accepted": 1, "angle_from_the_leaving_atom": 91}, {"atoms": "Si2–O10", "group": "O(C)", "length_ang": 1.984, "bond_order": 0.34, "charge": -0.52, "hydrogen_bonds_accepted": 0, "angle_from_the_leaving_atom": 170}]}, {"point": "saddle 2", "what": "Between the two ends of its descents, C5–O6 forms, Si2–C5 breaks and O6–O7 breaks.", "unstable_mode_per_cm": "599i", "that_mode_mostly_changes": ["O6–O7", "C5–O6"], "free_energy_at_25_C_kJ_per_mol": {"ωB97M-V": 138.8, "PBE0-D3(BJ)": 122.3, "r²SCAN-D4": 76.5, "LC-ωPBE-D3(BJ)": 158.2, "ωB97M-V in C-PCM": 158.1}, "energy_without_thermal_terms_by_ωB97M-V_kJ_per_mol": 76.0, "centre": "Si2", "centre's_charge": 1.9, "centre's_neighbours": [{"atoms": "Si2–C5", "group": "CH₃, which leaves", "length_ang": 2.018, "bond_order": 0.49, "charge": -0.79}, {"atoms": "Si2–F1", "group": "F", "length_ang": 1.666, "bond_order": 0.55, "charge": -0.63, "hydrogen_bonds_accepted": 0, "angle_from_the_leaving_atom": 103}, {"atoms": "Si2–F3", "group": "F", "length_ang": 1.7, "bond_order": 0.51, "charge": -0.65, "hydrogen_bonds_accepted": 0, "angle_from_the_leaving_atom": 93}, {"atoms": "Si2–F4", "group": "F", "length_ang": 1.741, "bond_order": 0.46, "charge": -0.62, "hydrogen_bonds_accepted": 1, "angle_from_the_leaving_atom": 91}, {"atoms": "Si2–O6", "group": "O(O)", "length_ang": 1.718, "bond_order": 0.55, "charge": -0.49, "hydrogen_bonds_accepted": 1, "angle_from_the_leaving_atom": 73}, {"atoms": "Si2–O10", "group": "O(C)", "length_ang": 1.845, "bond_order": 0.44, "charge": -0.57, "hydrogen_bonds_accepted": 0, "angle_from_the_leaving_atom": 161}], "other_changing_bonds": [{"atoms": "C5–O6", "length_ang": 2.232, "bond_order": 0.3}, {"atoms": "O6–O7", "length_ang": 1.773, "bond_order": 0.56}]}, {"point": "the products' complex", "molecules": "SiH₂O₂F₃⁻ + C₂H₄O₂ + CH₄O + H₃O⁺", "free_energy_at_25_C_kJ_per_mol": {"ωB97M-V": -308.1, "PBE0-D3(BJ)": -304.1, "r²SCAN-D4": -306.9, "LC-ωPBE-D3(BJ)": -310.9, "ωB97M-V in C-PCM": -300.0}, "energy_without_thermal_terms_by_ωB97M-V_kJ_per_mol": -383.3, "centre": "Si2", "centre's_charge": 2.01, "centre's_neighbours": [{"atoms": "Si2–C5", "group": "CH₃(O), which leaves", "length_ang": 4.504, "bond_order": 0, "charge": -0.21}, {"atoms": "Si2–F1", "group": "F", "length_ang": 1.634, "bond_order": 0.6, "charge": -0.6, "hydrogen_bonds_accepted": 0}, {"atoms": "Si2–F3", "group": "F", "length_ang": 1.713, "bond_order": 0.47, "charge": -0.61, "hydrogen_bonds_accepted": 1}, {"atoms": "Si2–F4", "group": "F", "length_ang": 1.695, "bond_order": 0.52, "charge": -0.65, "hydrogen_bonds_accepted": 0}, {"atoms": "Si2–O12", "group": "OH", "length_ang": 1.683, "bond_order": 0.66, "charge": -0.87, "hydrogen_bonds_accepted": 1}, {"atoms": "Si2–O13", "group": "OH", "length_ang": 1.672, "bond_order": 0.69, "charge": -0.89, "hydrogen_bonds_accepted": 1}]}], "barrier": {"at_25_C_kJ_per_mol": {"ωB97M-V": 138.8, "PBE0-D3(BJ)": 122.3, "r²SCAN-D4": 76.5, "LC-ωPBE-D3(BJ)": 158.2, "ωB97M-V in C-PCM": 158.1}, "range_over_the_methods_kJ_per_mol": 81.7, "that_range_as_percent_of_ωB97M-V's_barrier": 59, "by_ωB97M-V_it_runs": "from the separate reactants to saddle 2", "its_parts_by_ωB97M-V_kJ_per_mol": {"energy_in_a_vacuum": 177.5, "the_continuum": -101.6, "zero_point_energy": 4.3, "thermal_enthalpy": -4.2, "minus_T_times_entropy": 62.7}, "the_same_rise_by_the_structures'_B3LYP-D4_kJ_per_mol": 113.3}, "rates": [{"celsius": 25, "barrier_by_ωB97M-V_kJ_per_mol": 138.8, "log10_of_the_rate_per_second_with_1_mol_per_L_of_etchant": {"ωB97M-V": -11.5, "PBE0-D3(BJ)": -8.6, "r²SCAN-D4": -0.6, "LC-ωPBE-D3(BJ)": -14.9, "ωB97M-V in C-PCM": -14.9}, "log10_of_the_dilute_rate_constant_from_the_separate_reactants_by_ωB97M-V_L_per_mol_s": -11.5}, {"celsius": 80, "barrier_by_ωB97M-V_kJ_per_mol": 150.3, "log10_of_the_rate_per_second_with_1_mol_per_L_of_etchant": {"ωB97M-V": -9.4, "PBE0-D3(BJ)": -6.9, "r²SCAN-D4": -0.1, "LC-ωPBE-D3(BJ)": -12.2, "ωB97M-V in C-PCM": -12.2}}], "another_path": {"mechanism": "oxidation in several steps", "points": ["the reactants' complex", {"point": "saddle 3", "what": "Between the two ends of its descents, Si2–O6 forms and H22 moves from O6 to O11.", "unstable_mode_per_cm": "334i", "that_mode_mostly_changes": ["O11–H22", "O6–H22"], "free_energy_at_25_C_kJ_per_mol": {"ωB97M-V": 43.8, "PBE0-D3(BJ)": 44.0, "r²SCAN-D4": 34.9, "LC-ωPBE-D3(BJ)": 43.9, "ωB97M-V in C-PCM": 52.0}, "energy_without_thermal_terms_by_ωB97M-V_kJ_per_mol": -4.3, "note": "By ωB97M-V, with the thermal terms, it lies under a neighbouring minimum, and so is no barrier from that side.", "centre": "Si2", "centre's_charge": 1.94, "centre's_neighbours": [{"atoms": "Si2–C5", "group": "CH₃, which leaves", "length_ang": 1.847, "bond_order": 0.81, "charge": -0.94}, {"atoms": "Si2–F1", "group": "F", "length_ang": 1.623, "bond_order": 0.62, "charge": -0.59, "hydrogen_bonds_accepted": 0, "angle_from_the_leaving_atom": 122}, {"atoms": "Si2–F3", "group": "F", "length_ang": 1.623, "bond_order": 0.62, "charge": -0.59, "hydrogen_bonds_accepted": 0, "angle_from_the_leaving_atom": 122}, {"atoms": "Si2–F4", "group": "F", "length_ang": 1.661, "bond_order": 0.56, "charge": -0.62, "hydrogen_bonds_accepted": 0, "angle_from_the_leaving_atom": 99}, {"atoms": "Si2–O6", "group": "OH(O)", "length_ang": 2.046, "bond_order": 0.3, "charge": -0.4, "hydrogen_bonds_accepted": 0, "angle_from_the_leaving_atom": 85}], "other_changing_bonds": [{"atoms": "O6–H22", "length_ang": 1.163, "bond_order": 0.46}, {"atoms": "O11–H22", "length_ang": 1.254, "bond_order": 0.38}]}, {"point": "intermediate 2", "what": "an adduct", "molecules": "SiC₃H₆O₃F₃⁻ + H₃O⁺ + 2 H₂O", "free_energy_at_25_C_kJ_per_mol": {"ωB97M-V": 49.5, "PBE0-D3(BJ)": 48.8, "r²SCAN-D4": 38.7, "LC-ωPBE-D3(BJ)": 48.9, "ωB97M-V in C-PCM": 63.5}, "energy_without_thermal_terms_by_ωB97M-V_kJ_per_mol": -9.4, "centre": "Si2", "centre's_charge": 1.92, "centre's_neighbours": [{"atoms": "Si2–C5", "group": "CH₃, which leaves", "length_ang": 1.865, "bond_order": 0.78, "charge": -0.93}, {"atoms": "Si2–F1", "group": "F", "length_ang": 1.643, "bond_order": 0.6, "charge": -0.6, "hydrogen_bonds_accepted": 0, "angle_from_the_leaving_atom": 124}, {"atoms": "Si2–F3", "group": "F", "length_ang": 1.642, "bond_order": 0.6, "charge": -0.6, "hydrogen_bonds_accepted": 0, "angle_from_the_leaving_atom": 124}, {"atoms": "Si2–F4", "group": "F", "length_ang": 1.698, "bond_order": 0.52, "charge": -0.65, "hydrogen_bonds_accepted": 0, "angle_from_the_leaving_atom": 94}, {"atoms": "Si2–O6", "group": "O(O)", "length_ang": 1.844, "bond_order": 0.46, "charge": -0.51, "hydrogen_bonds_accepted": 1, "angle_from_the_leaving_atom": 87}]}, {"point": "saddle 4", "what": "Between the two ends of its descents, C5–O6 forms, Si2–C5 breaks, O6–O7 breaks and H24 moves from O11 to O10.", "unstable_mode_per_cm": "517i", "that_mode_mostly_changes": ["O6–O7", "C5–O6"], "free_energy_at_25_C_kJ_per_mol": {"ωB97M-V": 139.1, "PBE0-D3(BJ)": 114.5, "r²SCAN-D4": 67.1, "LC-ωPBE-D3(BJ)": 162.8, "ωB97M-V in C-PCM": 151.4}, "energy_without_thermal_terms_by_ωB97M-V_kJ_per_mol": 81.6, "centre": "Si2", "centre's_charge": 1.98, "centre's_neighbours": [{"atoms": "Si2–C5", "group": "CH₃, which leaves", "length_ang": 2.046, "bond_order": 0.47, "charge": -0.76}, {"atoms": "Si2–F1", "group": "F", "length_ang": 1.646, "bond_order": 0.58, "charge": -0.61, "hydrogen_bonds_accepted": 0, "angle_from_the_leaving_atom": 170}, {"atoms": "Si2–F3", "group": "F", "length_ang": 1.629, "bond_order": 0.6, "charge": -0.59, "hydrogen_bonds_accepted": 0, "angle_from_the_leaving_atom": 92}, {"atoms": "Si2–F4", "group": "F", "length_ang": 1.641, "bond_order": 0.57, "charge": -0.58, "hydrogen_bonds_accepted": 1, "angle_from_the_leaving_atom": 92}, {"atoms": "Si2–O6", "group": "O(O)", "length_ang": 1.655, "bond_order": 0.69, "charge": -0.54, "hydrogen_bonds_accepted": 1, "angle_from_the_leaving_atom": 72}], "other_changing_bonds": [{"atoms": "C5–O6", "length_ang": 2.206, "bond_order": 0.3}, {"atoms": "O6–O7", "length_ang": 1.778, "bond_order": 0.55}, {"atoms": "O10–H24", "length_ang": 1.548, "bond_order": 0.17}, {"atoms": "O11–H24", "length_ang": 1.021, "bond_order": 0.66}]}, "the products' complex"], "barrier_at_25_C_kJ_per_mol": {"ωB97M-V": 139.1, "PBE0-D3(BJ)": 114.5, "r²SCAN-D4": 67.1, "LC-ωPBE-D3(BJ)": 162.8, "ωB97M-V in C-PCM": 151.4}}, "net_reaction": {"about": "That bond's reaction with the neutral reagent, between separate molecules in the continuum with no explicit water, each at 1 mol/L but for water, which is pure. The path's own products may differ from these, as by taking up water. Against eight measured equilibria, ωB97M-V's net reactions are 28 kJ/mol (109%) too favourable for the four in which HF replaces a borate's OH, and 6 (47%) off on average for the rest.", "smiles": "CC(=O)OO + C[Si](F)(F)F >> CC(=O)O + CO[Si](F)(F)F", "free_energy_at_25_C_kJ_per_mol": {"ωB97M-V": -309.8, "PBE0-D3(BJ)": -301.3, "r²SCAN-D4": -297.5, "LC-ωPBE-D3(BJ)": -309.5, "CCSD(T)": -319.1, "ωB97M-V in C-PCM": -311.0}, "energy_without_thermal_terms_by_ωB97M-V_kJ_per_mol": -319.3}, "other_saddles_or_held_points": {"about": "These are the structures' own B3LYP-D4 energies, with no thermal terms, above the reactants' complex. None is on the paths above.", "list": [{"between": ["the reactants' complex", "an adduct"], "is_a_saddle": true, "energy_kJ_per_mol": 54.6, "changing_bonds_ang": ["Si–O 2.02", "Si–O 2.05", "O–H 1.17", "O–H 1.25"]}, {"between": ["the products' complex", "an adduct"], "is_a_saddle": true, "energy_kJ_per_mol": 84.4, "changing_bonds_ang": ["Si–C 2.05", "C–O 2.20", "O–O 1.77"]}]}, "starts_in_the_search": 7097, "series": ["Si–CH₃, with OH or F on the centre, in which what changes is the number of F groups on the centre", "SiF₃ bound to an organic group, in which what changes is the group that leaves", "SiF₃ bound to a bridging C, in which what changes is the group that leaves", "SiF₃–CH₃ with each etchant"], "structures_ang": {"the separate cluster": ["C -0.373 -0.771 -0.523", "Si 0.302 0.623 0.422", "F 0.434 0.323 1.987", "F 1.766 1.061 -0.048", "F -0.587 1.948 0.321", "H 0.281 -1.651 -0.417", "H -0.444 -0.506 -1.590", "H -1.378 -1.027 -0.152"], "the reactants' complex": ["F -1.294 -2.569 -1.425", "Si -1.038 -2.032 0.059", "F -2.303 -2.556 0.893", "F -1.241 -0.449 0.006", "C 0.523 -2.584 0.804", "O 1.810 1.300 -0.284", "O 1.549 0.712 0.992", "C 0.535 1.308 1.654", "C 0.330 0.664 2.992", "O -0.111 2.234 1.207", "O -0.795 2.902 -1.446", "O 1.055 -0.569 -1.928", "O -0.977 0.748 -3.118", "H 0.599 -2.194 1.830", "H 0.542 -3.685 0.841", "H 1.380 -2.227 0.219", "H 1.535 0.552 -0.917", "H -0.654 0.170 2.983", "H 1.110 -0.072 3.219", "H 0.309 1.452 3.759", "H -0.473 2.643 -0.555", "H -1.629 3.369 -1.283", "H -0.987 1.531 -2.510", "H 0.316 -0.148 -2.442", "H 1.732 -0.802 -2.581", "H -1.823 0.301 -2.969"], "saddle 1": ["F -1.680 1.339 -0.190", "Si -0.399 2.121 0.476", "F -1.081 2.045 1.985", "F 1.095 1.828 1.087", "C -0.488 3.896 -0.011", "O 0.181 -0.580 0.272", "O 0.790 -0.709 -1.013", "C 0.899 0.439 -1.671", "C 1.571 0.275 -2.990", "O 0.501 1.523 -1.246", "O -0.935 -3.989 1.710", "O 1.422 -2.567 1.898", "O -1.873 -2.060 0.060", "H -1.536 4.236 0.002", "H 0.077 4.510 0.708", "H -0.079 4.074 -1.016", "H -1.650 -2.801 0.686", "H 0.899 0.667 -3.767", "H 2.484 0.890 -2.985", "H 1.820 -0.773 -3.190", "H -0.072 -3.539 1.883", "H -1.374 -4.036 2.573", "H 1.120 -1.787 1.388", "H 1.657 -2.219 2.773", "H -0.682 -1.146 0.155", "H -2.668 -1.638 0.421"], "intermediate 1": ["F -1.595 0.897 2.222", "Si -1.052 1.091 0.623", "F -2.015 2.449 0.437", "F -0.824 1.056 -1.101", "C 0.626 1.829 1.061", "O -0.329 -0.650 0.692", "O -1.225 -1.689 0.269", "C -2.432 -1.214 0.040", "C -3.448 -2.219 -0.358", "O -2.644 -0.001 0.167", "O 1.373 0.440 -2.487", "O 1.911 -1.098 -0.528", "O 3.760 -0.123 0.980", "H 1.227 2.073 0.172", "H 0.479 2.757 1.637", "H 1.218 1.149 1.693", "H 1.971 1.198 -2.580", "H -3.009 -3.221 -0.429", "H -3.877 -1.916 -1.325", "H -4.253 -2.208 0.392", "H 1.804 -0.492 -1.356", "H 0.557 0.796 -2.063", "H 1.041 -0.975 -0.015", "H 2.661 -0.711 0.051", "H 4.602 0.029 0.522", "H 3.476 0.754 1.287"], "saddle 2": ["F 1.552 0.272 -2.893", "Si 1.079 -0.528 -1.509", "F 2.665 -1.121 -1.365", "F -0.469 0.243 -1.711", "C 0.359 -2.277 -2.212", "O 0.524 -1.426 -0.154", "O 0.811 -0.460 1.305", "C 1.304 0.634 0.885", "C 1.622 1.702 1.879", "O 1.519 0.839 -0.351", "O -1.479 2.197 -0.212", "O -2.285 0.717 1.643", "O -2.093 -1.513 0.535", "H 0.947 -3.160 -1.943", "H 0.555 -2.009 -3.267", "H -0.714 -2.448 -2.079", "H -1.932 1.384 0.907", "H 1.435 1.363 2.904", "H 0.993 2.577 1.649", "H 2.674 1.998 1.754", "H -0.763 2.789 0.069", "H -1.058 1.546 -0.823", "H -1.671 0.758 2.398", "H -2.215 -0.256 1.225", "H -1.148 -1.553 0.231", "H -2.210 -2.267 1.135"], "the products' complex": ["F -2.699 -2.378 1.455", "Si -1.695 -2.256 0.171", "F -1.246 -0.693 0.710", "F -2.142 -3.813 -0.327", "C -0.426 1.396 -2.139", "O -0.199 -0.009 -2.312", "O 0.030 1.341 1.766", "C 1.315 1.608 1.636", "C 1.765 2.799 2.422", "O 2.075 0.931 0.942", "O 1.529 -0.957 -0.727", "O -0.082 -2.708 0.337", "O -2.225 -1.559 -1.253", "H 0.480 1.921 -2.469", "H -0.621 1.637 -1.082", "H -1.278 1.723 -2.754", "H -0.264 0.532 1.273", "H 1.697 2.559 3.495", "H 2.799 3.059 2.167", "H 1.093 3.649 2.231", "H 1.710 -0.233 -0.034", "H 0.991 -1.683 -0.265", "H 0.875 -0.541 -1.428", "H -1.000 -0.511 -2.021", "H -2.595 -2.186 -1.893", "H 0.110 -3.628 0.100"], "saddle 3": ["F 2.950 0.440 0.721", "Si 2.064 -0.917 0.813", "F 1.203 -1.017 2.186", "F 3.310 -1.844 1.401", "C 1.659 -1.920 -0.685", "O 0.504 0.269 0.223", "O 0.216 1.330 1.133", "C -1.022 1.222 1.672", "C -1.247 2.308 2.678", "O -1.809 0.350 1.373", "O 0.370 1.326 -1.945", "O -1.405 -0.255 -3.003", "O -1.981 -1.559 -0.684", "H 2.581 -2.358 -1.095", "H 1.005 -2.751 -0.372", "H 1.142 -1.362 -1.477", "H -1.677 -0.750 -2.185", "H -2.251 2.728 2.526", "H -0.485 3.093 2.614", "H -1.213 1.848 3.679", "H 1.207 1.256 -2.433", "H 0.489 0.784 -0.820", "H -1.309 -2.250 -0.584", "H -0.310 0.758 -2.441", "H -2.208 0.185 -3.321", "H -1.782 -0.912 0.027"], "intermediate 2": ["F 2.464 0.281 1.045", "Si 1.722 -1.186 1.074", "F 1.182 -1.577 2.574", "F 3.212 -1.936 1.393", "C 1.393 -2.221 -0.441", "O 0.123 -0.333 0.730", "O -0.173 0.718 1.665", "C -0.233 1.928 1.091", "C -0.585 2.982 2.097", "O -0.041 2.132 -0.094", "O 0.418 0.667 -2.340", "O -1.602 -0.781 -2.612", "O -2.199 -1.264 -0.231", "H 0.375 -2.136 -0.842", "H 2.099 -1.906 -1.229", "H 1.605 -3.279 -0.221", "H -1.927 -0.983 -1.626", "H 0.142 3.803 2.012", "H -0.598 2.589 3.121", "H -1.580 3.380 1.841", "H 1.212 0.112 -2.281", "H 0.323 1.098 -1.453", "H -2.921 -0.710 0.104", "H -0.742 -0.165 -2.527", "H -2.297 -0.273 -3.067", "H -1.372 -0.939 0.218"], "saddle 4": ["F -0.558 -2.100 -1.606", "Si -0.373 -1.992 0.026", "F -1.162 -3.387 0.320", "F 1.243 -2.268 -0.038", "C -0.283 -1.542 2.020", "O -1.043 -0.494 0.234", "O -1.749 0.334 -1.173", "C -0.875 0.861 -1.967", "C -1.477 1.410 -3.242", "O 0.349 0.912 -1.769", "O 1.527 1.513 0.428", "O -0.604 1.780 1.840", "O 3.034 -0.428 1.180", "H -1.257 -1.459 2.511", "H 0.196 -2.501 2.282", "H 0.378 -0.710 2.274", "H -1.097 2.574 1.580", "H -2.568 1.500 -3.180", "H -1.019 2.384 -3.464", "H -1.219 0.711 -4.055", "H 0.749 1.674 1.074", "H 2.114 0.749 0.779", "H -1.040 1.036 1.374", "H 1.079 1.198 -0.434", "H 2.570 -1.224 0.861", "H 3.085 -0.533 2.144"]}, "run_times": ["search by a learned potential (OrbMol-v2) plus a model of solvation (26 atoms): 741 s on 32 vCPUs (AMD EPYC).", "convergence of saddles, with the descents to their ends, by B3LYP-D4 in C-PCM water, in PySCF, 6 runs (26 atoms): 309 to 2,823 s each on 8 vCPUs (AMD EPYC, Intel Xeon).", "relaxation of the lowest candidates by B3LYP-D4 in C-PCM water, in PySCF, 4 runs (26 atoms): 423 to 700 s each on 8 vCPUs (AMD EPYC).", "vibrations by B3LYP-D4 in C-PCM water, in PySCF, 9 runs (18 to 26 atoms): 214 to 926 s each on 16 vCPUs (AMD EPYC, Intel Xeon).", "def2-TZVPD single points in PySCF, in four functionals in SMD water, and in ωB97M-V also in C-PCM and a vacuum, 16 runs (8 to 26 atoms): 44 to 1,699 s each on 4 vCPUs (AMD EPYC).", "search by a learned potential (OrbMol-v2) plus a model of solvation, 4 runs (8 to 9 atoms): 21 to 279 s each on 4 vCPUs (AMD EPYC, Intel Xeon).", "relaxation of the lowest candidates by B3LYP-D4 in C-PCM water, in PySCF, 5 runs (8 to 18 atoms): 19 to 246 s each on 4 vCPUs (AMD EPYC).", "vibrations by B3LYP-D4 in C-PCM water, in PySCF, 4 runs (8 to 9 atoms): 50 to 73 s each on 4 vCPUs (AMD EPYC).", "search by a learned potential (OrbMol-v2) plus a model of solvation (18 atoms): 634 s on 16 vCPUs (AMD EPYC)."]}